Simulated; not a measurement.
{"title": "Ni dissolved in TiB₂", "series": ["Guests in TiB₂, between the sites", "Guests in TiB₂, on the B site", "Guests in TiB₂, on the Ti site", "Ni in conducting borides, oxides and phosphides, between the sites", "Ni in conducting borides, oxides and phosphides, on a metal's site", "Ni in conducting borides, oxides and phosphides, on a non-metal's site"], "method": "Plane-wave PAW DFT in our DFT code, in a neutral periodic cell of the ideal crystal, of fixed size, at 0 K, with no zero-point energy or spin–orbit coupling. The learned potential PET-OMat-S 1.0 proposed starting structures, and gives none of the values. r²SCAN relaxed them with quicker settings: a 2×2×2 k-mesh, a smearing of 0.2 eV, coarser grids, larger cores for a host's late metals, and plane waves that fade out around 390 eV. r²SCAN's energies are single points at those structures, on a 6×6×5 mesh (interpolated from a coarser one) with that cutoff at 510 eV and a search for lower electronic and magnetic states, and are extrapolated from a smearing of 0.1 eV to none. PBEsol, RPBE and optB86b-vdW gave single points on the coarse mesh, with spin only where r²SCAN has moments and with those structures stretched to each one's own lattice, and take r²SCAN's correction for the mesh.", "definitions": "A solution energy is that of putting one guest atom in the crystal, and is positive where that costs energy. The guest comes from face-centred cubic Ni, whose atoms' moments, in μB, are 0.7 in r²SCAN, 0.6 in PBEsol, 0.7 in RPBE and 0.6 in optB86b-vdW. A removed host atom goes to a reservoir at either of two limits. Each is where the host meets that pure element (hexagonal close-packed Ti; α-rhombohedral B) or, if that comes first, where the other element's vacancies cost nothing. Each method has its own limits, which are named as in r²SCAN. These are outer bounds, which ignore antisites, the host's other compounds and any that the guest would form. A relaxation volume is by how much the defect would swell the crystal at a fixed shape (which the bulk modulus also assumes), from the cell's pressure. The strain energy is roughly what that swelling would take off the solution energy, and hasn't been taken off. A route's highest saddle includes the making of any vacancy, and so is its activation energy in equilibrium, along its easiest direction. Routes and sites that aren't listed aren't compared, and may be lower.", "known_errors": "These solution energies haven't been checked against measurements. Interstitials' barriers in compounds haven't been checked against measurements. In compounds, activation energies were on average 51% off the measured ones, and 9 of 10 were too high. That misses our mark for the values. In tests, a final mesh 1.6 times as dense moved 9 solution energies by 0.03 eV on average (0.9% of their size, and 0.06 eV at most). Cells of twice the size moved 15 solution energies by 0.05 eV on average (1.4% of their size, and 0.19 eV at most). VASP in our DFT code's place moved 9 solution energies by 0.01 eV on average (0.3% of their size, and 0.03 eV at most).", "doubts": ["Some of these results are doubtful; see the notes after them."], "host": {"name": "TiB₂", "structure": "AlB₂ type", "space_group": "P6/mmm (191)", "r²SCAN lattice constants, Å": [3.025, 3.025, 3.222], "r²SCAN bulk modulus, GPa": 263, "supercell": "192 sites, at least 12.1 Å from their images", "formation energy, eV per atom": {"r²SCAN": -1.12, "PBEsol": -1.13, "RPBE": -1.04, "optB86b-vdW": -1.1}, "r²SCAN mean Bader charges, e": {"Ti": 1.54, "B": -0.77}, "r²SCAN chemical potentials, in eV from the pure elements'": {"Ti-rich": {"Ti": 0.0, "B": -1.68}, "B-rich": {"Ti": -3.36, "B": 0.0}}}, "sites": {"on the Ti site": {"solution energy, eV": {"against pure Ti": {"r²SCAN": 4.73, "PBEsol": 4.69, "RPBE": 4.37, "optB86b-vdW": 4.58}, "Ti-rich": {"r²SCAN": 4.73, "PBEsol": 4.69, "RPBE": 4.37, "optB86b-vdW": 4.58}, "B-rich": {"r²SCAN": 1.37, "PBEsol": 1.3, "RPBE": 1.26, "optB86b-vdW": 1.29}}, "agreement": "r²SCAN, PBEsol, RPBE and optB86b-vdW put its value against pure Ti from 4.37 to 4.73 eV, a spread of 8% of r²SCAN's value.", "in r²SCAN": {"guest's nearest atoms' distances, Å": {"B": [2.22, 2.22, 2.22, 2.22, 2.22, 2.22, 2.55, 2.55, 2.55, 2.55, 2.55, 2.55]}, "guest's Bader charge, e": 0.43, "guest's Bader volume, Å³": 9.6, "guest's moment, μB": 0.0, "relaxation volume, Å³": -0.7, "those distances in the perfect crystal, Å": {"B": [2.38, 2.38, 2.38, 2.38, 2.38, 2.38, 2.38, 2.38, 2.38, 2.38, 2.38, 2.38], "Ti": [3.02, 3.02, 3.02, 3.02, 3.02, 3.02]}, "guest's distance from the site, Å": 0.25, "largest move of a host atom, Å": 0.02, "strain energy of the fixed cell, eV": 0.0, "atoms around the guest (x y z from it, Å)": "B -1.51 0.87 1.38; B 0.00 1.75 1.38; B -1.51 -0.87 1.38; B 1.51 0.87 1.38; B 0.00 -1.75 1.38; B 1.51 -0.87 1.38; B -1.50 0.87 -1.86; B -1.50 -0.87 -1.86; B 0.00 1.74 -1.86; B 1.50 -0.87 -1.86; B 0.00 -1.74 -1.86; B 1.51 0.87 -1.86; Ti 0.00 0.00 2.99; Ti -1.50 2.61 -0.25; Ti -3.01 0.00 -0.25; Ti 3.01 0.00 -0.25; Ti 1.51 -2.61 -0.25; Ti 1.51 2.61 -0.25; Ti -1.51 -2.61 -0.25; Ti 0.00 0.00 -3.49"}}, "on the B site": {"solution energy, eV": {"against pure B": {"r²SCAN": 2.95, "PBEsol": 3.06, "RPBE": 2.96, "optB86b-vdW": 3.01}, "Ti-rich": {"r²SCAN": 1.26, "PBEsol": 1.37, "RPBE": 1.41, "optB86b-vdW": 1.36}, "B-rich": {"r²SCAN": 2.95, "PBEsol": 3.06, "RPBE": 2.96, "optB86b-vdW": 3.01}}, "agreement": "r²SCAN, PBEsol, RPBE and optB86b-vdW put its value against pure B from 2.95 to 3.06 eV, a spread of 4% of r²SCAN's value.", "in r²SCAN": {"guest's nearest atoms' distances, Å": {"B": [1.87, 1.87, 1.87], "Ti": [2.42, 2.42, 2.42, 2.42, 2.42, 2.42]}, "guest's Bader charge, e": -0.99, "guest's Bader volume, Å³": 11.6, "guest's moment, μB": 0.0, "relaxation volume, Å³": 8.7, "those distances in the perfect crystal, Å": {"B": [1.75, 1.75, 1.75]}, "guest's distance from the site, Å": 0.0, "largest move of a host atom, Å": 0.13, "strain energy of the fixed cell, eV": 0.04, "atoms around the guest (x y z from it, Å)": "B 0.00 -1.87 0.00; B -1.62 0.94 0.00; B 1.62 0.94 0.00; Ti 1.55 -0.89 1.64; Ti 1.55 -0.89 -1.64; Ti -1.55 -0.89 1.64; Ti 0.00 1.79 1.64; Ti 0.00 1.79 -1.64; Ti -1.55 -0.89 -1.64; B 3.06 0.00 0.00; B 1.52 -2.65 0.00; B -1.53 -2.65 0.00; B -1.53 2.64 0.00; B -3.06 0.00 0.00; B 1.53 2.65 0.00; B 0.00 0.00 3.21; B 0.00 0.00 -3.21; B -3.03 -1.75 0.00; B 0.00 3.50 0.00; B 3.03 -1.75 0.00"}}, "added, as an interstitial": {"solution energy, eV": {"r²SCAN": 7.05, "PBEsol": 6.97, "RPBE": 6.88, "optB86b-vdW": 6.89}, "agreement": "r²SCAN, PBEsol, RPBE and optB86b-vdW put it from 6.88 to 7.05 eV, a spread of 2% of r²SCAN's value.", "in r²SCAN": {"form": "The guest lies off the sites, 1.63 Å from the nearest.", "guest's nearest atoms' distances, Å": {"B": [1.89, 1.89, 2.21, 2.21], "Ti": [2.01, 2.02, 2.19]}, "guest's Bader charge, e": -0.42, "guest's Bader volume, Å³": 9.4, "guest's moment, μB": 0.0, "relaxation volume, Å³": 15.8, "atoms around the guest (x y z from it, Å)": "B -0.24 0.13 1.87; B -0.24 0.13 -1.87; Ti 1.62 1.20 0.00; Ti -0.24 -2.00 0.00; Ti -1.90 1.09 0.00; B 1.29 -0.75 1.63; B 1.29 -0.75 -1.63; B -0.20 1.86 1.64; B -0.20 1.86 -1.64; B -1.72 -0.77 1.64; B -1.72 -0.77 -1.64; Ti 2.82 -1.63 0.00; B 2.84 0.12 1.63; B 2.84 0.12 -1.63; B 1.31 -2.52 1.63; B 1.31 -2.52 -1.63; B 1.33 2.75 1.64; B 1.33 2.75 -1.64; B -1.72 -2.53 1.64; B -1.72 -2.53 -1.64", "strain energy of the fixed cell, eV": 0.13}}}, "compared": {"Ti-rich": {"lowest of these sites": {"r²SCAN": "B site", "PBEsol": "B site", "RPBE": "B site", "optB86b-vdW": "B site"}, "each route's highest saddle over the guest on its lowest site, eV": {"as an interstitial": {"r²SCAN": 6.11, "PBEsol": 5.94, "RPBE": 5.86, "optB86b-vdW": 5.85}, "by Ti vacancies": {"r²SCAN": 13.33, "PBEsol": 13.74, "RPBE": 12.34, "optB86b-vdW": 13.11}}, "lowest of these routes": {"r²SCAN": "as an interstitial", "PBEsol": "as an interstitial", "RPBE": "as an interstitial", "optB86b-vdW": "as an interstitial"}}, "B-rich": {"lowest of these sites": {"r²SCAN": "Ti site", "PBEsol": "Ti site", "RPBE": "Ti site", "optB86b-vdW": "Ti site"}, "each route's highest saddle over the guest on its lowest site, eV": {"as an interstitial": {"r²SCAN": 6.01, "PBEsol": 6.01, "RPBE": 6.01, "optB86b-vdW": 5.93}, "by Ti vacancies": {"r²SCAN": 6.49, "PBEsol": 7.03, "RPBE": 6.27, "optB86b-vdW": 6.6}}, "lowest of these routes": {"r²SCAN": "as an interstitial", "PBEsol": "as an interstitial", "RPBE": "as an interstitial", "optB86b-vdW": "as an interstitial"}}}, "notes_on_the_results": {"doubts": ["In r²SCAN the guest and a vacancy on the Ti sites still repel by 0.29 eV when 5.24 Å apart. If that comes from the cell's size, that site's solution, binding and activation energies are off by up to as much.", "The route as an interstitial has doubts, which its own record lists.", "The route by Ti vacancies has doubts, which its own record lists."]}, "run_times": ["r²SCAN relaxation of the perfect supercell, in our DFT code (192 atoms): 76 s on 16 vCPUs (AMD EPYC).", "r²SCAN single points at the full cutoff, on the fine mesh with a search for lower electronic states, and on the coarse mesh, in our DFT code, 7 runs (192 to 193 atoms): 536 to 2,104 s each on 32 vCPUs (AMD EPYC 9755, Intel Xeon).", "single points in PBEsol, RPBE, optB86b-vdW, in our DFT code, 4 runs (192 to 193 atoms): 270 to 1,050 s each on 8 vCPUs (AMD EPYC, Intel Xeon).", "relaxations of a reference crystal or molecule in each functional, in our DFT code, 8 runs (1 to 36 atoms): 7 to 52 s each on 8 vCPUs (AMD EPYC).", "a search for single sites' forms with the learned potential PET-OMat-S 1.0, which only proposes structures, 2 runs (192 atoms): 74 to 104 s each on 4 vCPUs (AMD EPYC).", "r²SCAN relaxations of one site, in our DFT code, 2 runs (192 atoms): 204 to 465 s each on 8 vCPUs (AMD EPYC, Intel Xeon).", "a search for forms and paths with the learned potential PET-OMat-S 1.0, which only proposes structures (193 atoms): 673 s on 8 vCPUs (Intel Xeon).", "a stretch of the search for the lowest path, which is many r²SCAN relaxations and elastic bands, in our DFT code, 3 runs (193 atoms): 2 to 3,084 s each on 16 vCPUs (AMD EPYC, Intel Xeon).", "single points in HSE06, in our DFT code (193 atoms): 3,338 s on 32 vCPUs (Intel Xeon)."]}